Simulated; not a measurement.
{"formula": "Li3Ba2TaN4", "space_group": "C2/c", "property": "elastic stiffness", "method": {"name": "r²SCAN, from the stresses under small strains with the atoms relaxed, at 0 K", "program": "dft", "known_error": "In our tests of r²SCAN on semiconductors and insulators without moments, the bulk modulus was typically 6% from the measured one (167 crystals), and the shear modulus 4%, mostly too high (57)."}, "notes": ["The values leave out spin–orbit coupling.", "The remaining notes are on the crystal's structure and ground state.", "The gap in r²SCAN is typically 20 to 30% too narrow, by our tests."], "caution": "Some of these results are doubtful; see the notes after them.", "values": {"bulk_modulus_GPa": null, "shear_modulus_GPa": null, "young_modulus_GPa": null, "poisson_ratio": null, "elastically_stable": null, "elastic_constants_GPa": null, "density_g_per_cm3": 5.73}, "structure": {"cell": {"a": 11.253, "b": 5.655, "c": 11.063, "beta": 118.79}, "sites": [["Li", "4e", 0, 0.1142, 0.25], ["Li", "8f", 0.1788, 0.2103, 0.5451], ["Ba", "8f", 0.1514, 0.2794, 0.1107], ["Ta", "4e", 0, 0.6345, 0.25], ["N", "8f", 0.078, 0.1631, 0.6629], ["N", "8f", 0.1373, 0.4276, 0.387]], "relaxed_in": "r²SCAN", "starting_structure": "a calculated one from the Materials Project"}, "ground_state": {"method": "r²SCAN", "program": "dft", "energy_above_hull_meV_per_atom": 0, "magnetic_order": "none"}, "notes_on_the_results": {"notes": ["A strain of about 1% moves atoms by up to 0.20 Å, too far for the stresses to be taken as linear in it, so there are no reliable elastic constants. The crystal is very soft along that motion, or unstable. Atoms of the site Li1, counting that element's sites in the structure's order, move furthest, one of them roughly along [1−11], under the strain ε₂ = +1%, ε₄ = −1.5% (x along a and y in the plane of a and b).", "A linear fit to the stresses all the same gives, in GPa, C₁₁ = 152, C₁₂ = 40.6, C₁₃ = 56.2, C₂₂ = 76.7, C₂₃ = 23.3, C₃₃ = 136, C₄₄ = 17.9, C₅₅ = 42.0, C₆₆ = 21.7, C₁₅ = 1.6, C₂₅ = −3.7, C₃₅ = 8.6, C₄₆ = 8.0 (atoms relaxed under strains of about 1%, x along a and y in the plane of a and b). Hill's mean of those gives a bulk modulus of 62.6 GPa and a shear modulus of 28.8 GPa. These numbers may be far off, and don't count as results."]}, "run_times": {"this_property": ["r²SCAN relaxation in a fixed cell for the elastic constants, 3 runs (20 atoms, 64 k-points, 5 steps): 34 to 55 s each on 4 vCPUs (Intel Xeon), summing to 2.0 min.", "r²SCAN relaxation in a fixed cell for the elastic constants, 5 runs (20 atoms, 64 k-points): from 12 s (6 steps) to 38 s (8 steps) on 16 vCPUs, summing to 1.9 min.", "Together these used 38 vCPU-minutes."]}}